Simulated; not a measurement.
{"formula": "V2RhIr", "space_group": "Cmmm", "property": "altermagnetism and spin splitting", "method": {"name": "r²SCAN", "program": "dft", "known_error": "Its classing of a given order agreed with a second analysis for all 137 antiferromagnets in our tests, so it is as sure as the calculated order and structure."}, "notes": ["The values leave out spin–orbit coupling."], "caution": "The crystal's structure or ground state is in some doubt; see the notes after the results.", "structure": {"cell": {"a": 7.101, "b": 7.724, "c": 3.97}, "sites": [["V", "2a", 0, 0, 0], ["V", "2b", 0.5, 0, 0], ["V", "4j", 0, 0.2124, 0.5], ["Rh", "4e", 0.25, 0.25, 0], ["Ir", "4h", 0.2796, 0, 0.5]], "relaxed_in": "r²SCAN", "starting_structure": "a calculated one, made by putting other elements into a structure from the Materials Project or the Crystallography Open Database and relaxing it with the learned potential PET-OMat"}, "values": {"is_altermagnet": false, "largest_spin_moment_within_a_sphere_μB": 0.74}, "ground_state": {"method": "r²SCAN", "program": "dft", "energy_above_hull_meV_per_atom": 21, "magnetic_order": "antiferromagnetic"}, "notes_on_the_results": {"notes": ["In the calculated order, spins are opposed in all of the V3–V3 pairs at 3.28 Å and in all at 3.60 Å. An element's sites are numbered as they come in the structure. The real crystal's pattern can be another.", "It isn't an altermagnet, since an inversion takes one spin's atoms to the other's, which makes the two spins' bands the same at every k-point. None of the orders that were searched is one.", "The remaining notes are on the crystal's structure and ground state.", "DFT often gives a metal weak moments that the real one lacks, so this one's may not be real."]}}